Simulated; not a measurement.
{"formula": "MnTiS3", "space_group": "R-3", "property": "refractive index and optical absorption", "method": {"name": "r²SCAN by independent particles, moved to HSE06's gap, without excitons, local fields, phonons or spin–orbit coupling", "program": "dft", "known_error": "We have no test on magnets, and in our tests on 54 other crystals with direct gaps over 1.2 eV, it missed the refractive index measured below the gap by 3% on average."}, "notes": ["The onsets share the error of HSE06's gap. In our tests on 44 magnetic insulators of 3d metals, HSE06 missed the measured gap, mostly an edge of absorption, by 0.7 eV on average, and was usually too wide.", "Coordinates of k are in the reciprocal axes of the conventional cell.", "The remaining notes are on the crystal's structure and ground state.", "r²SCAN can choose the wrong magnetic order, or give one to a crystal that really has none."], "caution": "Some of these results are doubtful; see the notes after them.", "structure": {"cell": {"a": 6.135, "c": 17.016}, "sites": [["Mn", "6c", 0, 0, 0.153], ["Ti", "6c", 0, 0, 0.3417], ["S", "18f", -0.0126, 0.3104, 0.7482]], "relaxed_in": "r²SCAN", "starting_structure": "a calculated one from the Alexandria database"}, "values": {"refractive_index_at_long_wavelengths": 3.71, "electronic_permittivity": 13.7, "refractive_index_at_589_nm": 4.52, "refractive_index_at_589_nm_by_polarisation": {"across c": 4.59, "along c": 4.37}, "birefringence_at_long_wavelengths": 0.142, "birefringence_at_589_nm": 0.216, "abbe_number": null, "onset_of_direct_absorption_at_1_per_μm_eV": 1.54, "onset_above_band_gap_eV": 0.04, "onset_of_direct_absorption_at_10_per_μm_eV": 1.6, "direct_absorption_at_589_nm_per_μm": 51, "efficiency_of_an_ideal_solar_cell_0.5_μm_thick_by_direct_absorption_percent": 30.5}, "ground_state": {"method": "r²SCAN", "program": "dft", "energy_above_hull_meV_per_atom": 37, "magnetic_order": "antiferromagnetic"}, "notes_on_the_results": {"notes": ["Every transition is moved up by 0.77 eV, which makes the least direct gap 1.54 eV, as in HSE06. The band gap in HSE06 is 1.50 eV, and without phonons nothing is absorbed between the two.", "The transition across r²SCAN's least direct gap, at a point near k = (0.43, 0.05, 0.65), is weak: its Kane energy 2|p|²/m is 0.44 eV, as a mean over polarisations (0.25 across c and 0.84 along c). No transition at that point up to 3.0 eV higher has a mean Kane energy of 1 eV. But absorption is strong just above that gap, so the transition across the least direct gap doesn't describe the edge.", "Up to 9 eV, the mean ε₂, smoothed, has peaks of 21 at 2.1 eV and 9.5 at 4.4 eV.", "Light of 589 nm lies above the direct gap, so the index there is the real part of a complex one, which we haven't tested and which can change fast with the wavelength. The mean index doesn't rise from 656 nm to 486, where it is 4.71 and 2.79, so it has no Abbe number.", "Sunlight (AM1.5G) offers 28.9 mA/cm² above the band gap of 1.50 eV, of which a film 500 nm thick on a mirror, with no reflection at its front, absorbs 27.5. With only the radiative loss of a perfect absorber with that gap, a film's efficiency would be 30.5%. That is as uncertain as the absorption near the edge.", "The shift exceeds the gap that it corrects, so the strength of the absorption near the edge is uncertain. Where that absorption is strong, the index is uncertain too, even at long wavelengths. In a magnet one shift for all transitions is crude, and those within an ion's own shell, which colour many such crystals, are missing.", "The remaining notes are on the crystal's structure and ground state.", "Without a U, the gap in r²SCAN of a compound with moments on an open d shell can be several times too narrow."]}, "run_times": {"this_property": ["HSE06 single point with band energies (10 atoms, 50 k-points, bands at 7 k-points, spin-polarised): 49 s on 16 vCPUs (AMD EPYC).", "r²SCAN single point with independent-particle optics (10 atoms, 6×6×6 k-mesh, 57 empty bands, spin-polarised): 16 min on 4 vCPUs (AMD EPYC).", "r²SCAN single point with independent-particle optics (10 atoms, 6×6×6 k-mesh, 1 k-point for the optics, 35 empty bands, spin-polarised): 28 s on 16 vCPUs (AMD EPYC).", "Together these used 85 vCPU-minutes."]}}